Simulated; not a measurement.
{"formula": "ScOsGe", "space_group": "P-62m", "property": "plasma frequency and Fermi velocity", "method": {"name": "r²SCAN", "program": "The DFT code and BoltzTraP2 26.3.1", "known_error": "In our tests on 28 metals, its plasma frequencies missed the measured ones by 13% in the median and were mostly too high, most of all in the magnets Fe and FeSn, at 1.7 and 2.6 times the measured."}, "notes": ["BoltzTraP2 interpolated the bands from 294 irreducible k-points. The sums over the Fermi surface are at 300 K, without spin–orbit coupling. The plasma frequency is Drude's, unscreened. All electrons are taken to have one mean free path λ, which isn't calculated. Correlations that make electrons heavier are left out."], "caution": "Some of these results are doubtful; see the notes after them.", "structure": {"cell": {"a": 6.966, "c": 3.44}, "sites": [["Sc", "3f", 0.4011, 0, 0], ["Os", "3g", 0.7449, 0, 0.5], ["Ge", "1a", 0, 0, 0], ["Ge", "2d", "1/3", "2/3", 0.5]], "relaxed_in": "r²SCAN", "starting_structure": "a calculated one from the Materials Project"}, "values": {"plasma_frequency_eV": 2.62, "rms_fermi_velocity_1e5_m_per_s": 4.03, "resistivity_times_mean_free_path_1e-16_ohm_m2": 33.0, "lowest_plasma_frequency_eV": 0.86, "highest_plasma_frequency_eV": 4.37, "resistivity_times_mean_free_path_along_best_axis_1e-16_ohm_m2": 11.8, "resistivity_times_mean_free_path_along_worst_axis_1e-16_ohm_m2": 326}, "ground_state": {"method": "r²SCAN", "program": "dft", "energy_above_hull_meV_per_atom": 0, "magnetic_order": "none"}, "notes_on_the_results": {"notes": ["The plasma frequency is 0.86 eV in the ab plane and 4.37 along c, with a root mean square of 2.62. On their own k-mesh, these sums have 0.26 states per eV and atom at the Fermi level.", "The resistivity times λ is 326 × 10⁻¹⁶ Ω m² in the ab plane and 11.8 along c, with a harmonic mean of 33.0.", "Its free electrons move almost only along one direction. Such a metal often opens a gap by a Peierls distortion, which needs a larger cell or less symmetry than the relaxation allows."]}, "run_times": {"this_property": ["r²SCAN single point with band energies, 2 runs (9 atoms, 432 k-points): 15 s (bands at 64 k-points) and 31 s (bands at 140 k-points) on 4 vCPUs (AMD EPYC).", "r²SCAN single point with band energies, 3 runs (9 atoms, 432 k-points): from 15 s to 16 s (both of those: bands at 320 k-points) on 16 vCPUs (AMD EPYC), summing to 46 s.", "BoltzTraP2, band interpolation and Boltzmann transport, 3 runs (9 atoms, 6 bands): from 4 s (64 irreducible k-points) to 5 s (294 irreducible k-points) on 4 vCPUs (AMD EPYC), summing to 13 s.", "Together these used 16 vCPU-minutes."]}}